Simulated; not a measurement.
{"formula": "Na3Ca2AmO6", "space_group": "C2/m", "property": "relaxed structure and formation energy", "method": {"name": "r²SCAN", "program": "dft", "known_error": "On compounds of Pa to Cm in our tests, with or without rVV10, it missed over 50 measured formation enthalpies by 0.07 to 0.08 eV per atom and 147 volumes by 2.2% on average."}, "notes": ["DFT took every step of the relaxation. No distortion of lower symmetry was looked for, except any that an order of spins or orbitals brings, so the crystal may be unstable against one.", "The values with spin–orbit coupling rest on a further run, with no atom moved and the spins started along c. All the others leave it out. With Pa to Cm we haven't tested the coupling's effect on the formation energy against measurement, and it can differ much between functionals and between programs.", "The hull is built from a list of measured and predicted phases of these elements, in the same method. Most of those were relaxed by a learned potential and then loosely by DFT, which in a few left the potential's cell as it was.", "In our tests the cohesive energies of Th to Cm missed by up to 1 eV per atom.", "The density takes Am's mass number as 243.", "A label such as Na1 counts that element's sites, in the structure's order.", "Our list of phases has no other structure of this formula, so none was compared.", "Nearly all the compounds of Am from which the hull is built are copies of like elements' compounds, so a missing competing phase is likelier than usual.", "A partly filled 5f shell has several states in r²SCAN, and a calculation can end in one that is up to 0.1 eV per atom above the lowest, with another gap and another ranking of the magnetic orders. In our tests against measurement, r²SCAN bound trivalent americium too weakly, by about 0.8 eV for each Am atom, and tetravalent by 0.4. So it can make americium divalent where it really isn't.", "The moments on americium are the spins alone, without the orbital moment, which opposes the spin and is usually as large or larger. The real moments on americium, and their order, may be quite different, or they may vanish.", "Americium has no stable isotope, so this crystal is radioactive.", "With spin–orbit coupling a gap in r²SCAN is usually too narrow, so it needn't be nearer the real one than the gap without.", "r²SCAN can choose the wrong magnetic order, or give one to a crystal that really has none."], "caution": "Some of these results are doubtful; see the notes after them.", "values": {"formation_energy_eV_per_atom": -2.554, "energy_above_hull_meV_per_atom": 0, "cohesive_energy_eV_per_atom": 4.78, "band_gap_eV": 1.39, "gap_is_direct": true, "least_direct_gap_eV": 1.39, "density_g_per_cm3": 4.97, "volume_Å3_per_atom": 13.6, "magnetic_order": "ferromagnetic", "kind_of_order_is_decided_in_this_method": false, "net_moment_μB_per_formula_unit": 4.0, "formation_energy_with_spin_orbit_eV_per_atom": -2.603, "band_gap_with_spin_orbit_eV": 1.17, "dimensions_of_bonding": 3, "is_polar": false, "nearest_neighbours_Å": {"Am–O": 2.14, "Ca–O": 2.35, "Na–O": 2.43}, "neighbours": {"Na1": "6 O (4 at 2.43 and 2 at 2.65 Å) [NaO₆ octahedron, angles 80 to 100°]", "Na2": "6 O (2 at 2.44, 2 at 2.45 and 2 at 2.61 Å) [NaO₆ octahedron, angles 79 to 97°]", "Ca": "6 O (2 at 2.35, 2 at 2.36 and 2 at 2.37 Å) [CaO₆ octahedron, angles 78 to 97°]", "Am": "6 O (2 at 2.14 and 4 at 2.16 Å) [AmO₆ octahedron]", "O1": "1 Am at 2.14 Å, 2 Ca at 2.35 Å and 3 Na (2 at 2.45 and 1 at 2.65 Å)", "O2": "1 Am at 2.16 Å, 2 Ca at 2.36 and 2.37 Å and 3 Na (1 at 2.43, 1 at 2.44 and 1 at 2.61 Å)"}, "shortest_distances_of_other_pairs_Å": {"Na–Ca": 3.36, "Na–Am": 3.36, "Na–Na": 3.38, "Ca–Am": 3.39, "Ca–Ca": 3.39}, "lowest_mixture_of_other_formulas": [{"formula": "Na3AmO4", "space_group": "Fmmm", "share_of_atoms": 0.667, "formation_energy_eV_per_atom": -2.19, "structure_is_by_analogy": true}, {"formula": "CaO", "space_group": "Fm-3m", "share_of_atoms": 0.333, "formation_energy_eV_per_atom": -3.219, "structure_is_from": "the Materials Project"}], "energy_above_that_mixture_meV_per_atom": -21}, "structure": {"cell": {"a": 5.871, "b": 10.167, "c": 5.814, "beta": 109.89}, "sites": [["Na", "2a", 0, 0, 0], ["Na", "4g", 0, 0.3336, 0], ["Ca", "4h", 0, 0.1669, 0.5], ["Am", "2d", 0, 0.5, 0.5], ["O", "4i", 0.2658, 0, 0.7123], ["O", "8j", 0.2264, 0.3464, 0.7186]], "relaxed_in": "r²SCAN", "before_relaxation": {"source": "a guess, made by putting other elements into another crystal's structure, with its cell estimated from like compounds, by learned potentials and a fit to DFT's volumes", "left_out_as_compressed": true, "compared_with": "the relaxed cell, which is over 3% larger"}}, "notes_on_the_results": {"notes": ["Through its 6 O, each Na shares edges with 6 Na, 4 Ca and 2 Am, and corners with 4 Ca and 2 Am. Through its 6 O, Ca shares edges with 6 Na, 3 Ca and 3 Am, and corners with 6 Na. Through its 6 O, Am shares edges with 6 Na and 6 Ca, and corners with 6 Na.", "The formation energy is relative to bcc Na, fcc Ca, distorted double hcp Am (antiferromagnetic in r²SCAN, unlike the real metal) and O₂ molecules.", "The relaxed crystal is itself among the listed phases, one built by analogy with a form of Na₃Ca₂UO₆.", "The magnetic order is undecided, since the lowest states are too close to rank with confidence.", "The gap depends on the order: in r²SCAN and on the same k-points, another state, with opposed spins and no net moment, has a gap that is 0.11 eV wider.", "The band gap is direct, at the zone-boundary point k = (0, 1, 0). Both edges of the gap belong to the majority spin. The valence bands are as high at a point near k = (0.17, 1, 0.39), to within 0.01 eV. r²SCAN puts the filled 5f levels of americium too high and the empty ones too low, so the real gap may be much wider than r²SCAN's, as it was by 1.5 to 2 eV in our tests of three dioxides. Here k is in the reciprocal axes of the conventional cell."]}, "run_times": {"relaxation_and_ground_state": ["r²SCAN single point, 8 runs (spin-polarised): from 30 s (12 atoms, 36 k-points, light settings) to 60 s (24 atoms, 18 k-points, light settings) on 4 vCPUs (Intel Xeon), summing to 5.4 min.", "r²SCAN single point, 3 runs (spin-polarised): from 15 s (24 atoms, 20 k-points, light settings) to 46 s (24 atoms, 147 k-points) on 16 vCPUs, summing to 94 s.", "r²SCAN relaxation (12 atoms, 4×4×4 k-mesh, spin-polarised, 6 steps): 49 s on 16 vCPUs (Intel Xeon).", "r²SCAN single point with band energies, 2 runs (12 atoms, 294 k-points, spin-polarised): 40 s (bands at 16 k-points) and 58 s (bands at 97 k-points) on 16 vCPUs (Intel Xeon).", "r²SCAN single point with band energies (12 atoms, 36 k-points, bands at 16 k-points, spin-polarised): 30 s on 4 vCPUs (Intel Xeon).", "r²SCAN+SOC single point with band energies, 2 runs (12 atoms, 36 k-points): 39 s (bands at 16 k-points) and 3.3 min (with a search for the band edges over many further k-points) on 16 vCPUs (Intel Xeon).", "Together these used 2.5 vCPU-hours."]}}